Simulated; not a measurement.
{"formula": "La4N2S3", "space_group": "C2/c", "property": "lattice thermal conductivity", "of": {"temperature_K": 300}, "method": {"name": "the phonons' Boltzmann equation with three-phonon, four-phonon and isotope scattering, and wave-like tunnelling between branches, on forces from r²SCAN", "program": "The DFT code, phono3py 4.13 and FourPhonon 1.3, with our own scripts for the force constants", "known_error": "In our test of r²SCAN near 300 K on 44 crystals that are bonded in three dimensions, it lay typically 13% above single crystals' measured values and 50% above polycrystals', and one in ten was off by a factor of 2."}, "notes": ["The crystal is taken as perfectly ordered, and any mixing of its elements on one kind of site, as in a solid solution, would usually lower the conductivity, and greatly if their masses differ widely.", "The conductivity is a mean over directions, for the perfect lattice as it is at 0 K, whether or not that survives to this temperature.", "The force constants were fitted to the forces in 78 randomly displaced supercells, with Born charges found by perturbation theory with r²SCAN.", "The strongest bonds set the cubic forces' share, which says little of a loosely held atom.", "The carriers' medians are weighted by the heat that each mode carries, and that of the free path needn't be the product of the other two. These medians follow whichever modes still carry the heat, so more scattering can raise them.", "Branches are counted from the lowest at each wavevector.", "The phonons' mesh has 450 wavevectors, and a listed mode's share of the heat is that of all its equivalent wavevectors together. The modes nearest Γ also stand for the longer waves that the mesh misses, so their shares, and those of the lowest frequencies, depend on the mesh.", "Tunnelling between branches is in the conductivity, and is left out of the shares of the heat and of the medians.", "An element's sites are numbered in the order in which the structure lists them.", "Wavevectors q are in the reciprocal axes of the conventional cell.", "The remaining notes are on the crystal's structure and ground state.", "The gap in r²SCAN is typically 20 to 30% too narrow, by our tests."], "values": {"conductivity_W_per_m_K": 1.8, "conductivity_by_axis_W_per_m_K": {"a": 1.8, "b": 1.9, "c": 1.8}, "principal_conductivities_W_per_m_K": [1.6, 1.9, 2.0], "isotopically_pure_conductivity_W_per_m_K": 1.8, "conductivity_in_100_nm_grains_W_per_m_K": 1.3, "conductivity_by_axis_within_one_100_nm_grain_W_per_m_K": {"a": 1.1, "b": 1.4, "c": 1.4}, "frequency_below_which_heat_is_carried_in_100_nm_grains_cm-1": {"50%": 51, "90%": 342}, "percent_of_heat_by_the_lowest_three_branches_in_100_nm_grains": 60, "lattice_thermal_diffusivity_mm2_per_s": 1.2, "isochoric_heat_capacity_MJ_per_m3_K": 1.57, "heat_carriers": {"median_free_path_nm": 29, "median_speed_km_per_s": 2.6, "median_lifetime_ps": 11, "percent_of_heat_capacity_that_carries_half_the_heat": 0.4}, "frequency_below_which_heat_is_carried_cm-1": {"50%": 39, "90%": 197}, "percent_of_heat_by_frequency_cm-1": {"0 to 50": 63, "50 to 100": 17, "100 to 150": 6, "150 to 200": 4, "200 to 250": 2, "250 to 300": 1, "300 to 350": 1, "350 to 400": 2, "over 400": 5}, "percent_of_heat_by_branch": {"1": 16, "2": 35, "3": 21, "4": 1, "5": 1, "6": 1, "7 to 54": 25}, "modes_that_carry_the_most_heat": [{"branch": 2, "at": "q = (1/5, 0, 0)", "equivalent_wavevectors": 2, "frequency_cm-1": 14, "speed_km_per_s": 2.8, "lifetime_ps": 180, "percent_of_heat": 6.2}, {"branch": 2, "at": "q = (0, 0, 1/9)", "equivalent_wavevectors": 2, "frequency_cm-1": 15, "speed_km_per_s": 2.8, "lifetime_ps": 100, "percent_of_heat": 3.9}, {"branch": 2, "at": "q = (0, 1/5, 0)", "equivalent_wavevectors": 2, "frequency_cm-1": 19, "speed_km_per_s": 2.8, "lifetime_ps": 81, "percent_of_heat": 3.7}, {"branch": 3, "at": "q = (0, 1/5, 0)", "equivalent_wavevectors": 2, "frequency_cm-1": 34, "speed_km_per_s": 5.0, "lifetime_ps": 21, "percent_of_heat": 3.1}, {"branch": 3, "at": "q = (1/5, 0, 0)", "equivalent_wavevectors": 2, "frequency_cm-1": 25, "speed_km_per_s": 4.7, "lifetime_ps": 30, "percent_of_heat": 2.8}, {"branch": 3, "at": "q = (0, 1/5, 1/9)", "equivalent_wavevectors": 4, "frequency_cm-1": 41, "speed_km_per_s": 4.7, "lifetime_ps": 12, "percent_of_heat": 2.5}, {"branch": 3, "at": "q = (1/5, 1/5, 0)", "equivalent_wavevectors": 4, "frequency_cm-1": 40, "speed_km_per_s": 4.7, "lifetime_ps": 12, "percent_of_heat": 2.4}, {"branch": 1, "at": "q = (0, 0, 1/9)", "equivalent_wavevectors": 2, "frequency_cm-1": 14, "speed_km_per_s": 2.6, "lifetime_ps": 73, "percent_of_heat": 2.4}], "heat_capacity_weighted_anharmonic_linewidth_percent_of_frequency": 2.7, "cubic_forces_at_classical_thermal_displacements_percent_of_harmonic": 15, "four_phonon_percent_of_heat_carrying_phonons_scattering": 13, "tunnelling_percent_of_conductivity": 14}, "structure": {"cell": {"a": 12.999, "b": 10.131, "c": 6.498, "beta": 90.67}, "sites": [["La", "8f", 0.1226, 0.1774, 0.4675], ["La", "8f", 0.1608, 0.4183, 0.9333], ["N", "8f", 0.2038, 0.3739, 0.5874], ["S", "4e", 0, 0.4021, 0.25], ["S", "8f", 0.1177, 0.1303, 0.972]], "relaxed_in": "r²SCAN", "starting_structure": "a calculated one from the Alexandria database"}, "ground_state": {"method": "r²SCAN", "program": "dft", "energy_above_hull_meV_per_atom": 0, "magnetic_order": "none"}, "notes_on_the_results": {"notes": ["The direction of the lowest principal value lies 42° from the normal to b and c.", "The conductivity would be 14% higher without four-phonon scattering, and 1% lower in the relaxation-time approximation.", "Our own correction for the longest sound waves, which phono3py's mesh samples poorly, gives 14% of the conductivity.", "The grains' walls are taken to scatter every phonon. The conductivity in grains includes 0.25 W/(m K) of tunnelling, which was calculated again with the walls' scattering added to the modes' widths. The values by axis within one grain include tunnelling.", "Tunnelling isn't calculated again for the mean values without four-phonon scattering and with one isotope of each element, but is held at 0.25 W/(m K).", "By the fitted force constants, the lowest optical mode at Γ is 69 cm⁻¹, moving the atoms mostly along c, with 92% of its kinetic energy on La (80% on La1 and 13% on La2); and the lowest mode of the waves that double the cell, at q = (1/2, 1/2, 0), is 42 cm⁻¹, moving the atoms mostly along c, with 89% of its kinetic energy on La (48% on La1 and 41% on La2). A mode can be low because its atoms are heavy, so these shares needn't show which atom is held most loosely.", "A separate calculation of its harmonic spectrum, by frozen waves, found no imaginary mode at its own wavevectors."]}, "run_times": {"this_property": ["Drawing of randomly displaced supercells: 1 s on 4 vCPUs (AMD EPYC).", "r²SCAN single point, 78 runs: from 8 s (54 atoms, 4 k-points) to 79 s (90 atoms, 2×2×2 k-mesh) on 16 vCPUs, summing to 27 min.", "r²SCAN single point, 4 runs: from 13 s (54 atoms, 2 k-points) to 21 s (90 atoms, 1 k-point) on 4 vCPUs (AMD EPYC), summing to 67 s.", "r²SCAN DFPT permittivity and Born charges with their ground state (18 atoms, 48 k-points, further k-points of its own for the field's response): 34 s on 16 vCPUs (AMD EPYC).", "phono3py and FourPhonon, phonon Boltzmann transport with three-phonon scattering and randomly sampled four-phonon processes, after a fit of force constants to given forces (18 atoms, 450 three-phonon q-points): 6.0 min on 16 vCPUs (AMD EPYC).", "Together these used 8.9 vCPU-hours."]}}